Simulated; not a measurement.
{"formula": "Cu3Sn", "space_group": "Cmcm", "property": "relaxed structure and ground state", "method": {"name": "PBE", "program": "dft", "in_general": "The crystal is relaxed with density functional theory in a plane-wave PAW code, using PBE, a GGA functional, with spin. DFT starts from a learned potential's guess (PET-MAD or PET-OMat) where that lies near the starting structure, and from the starting structure too where the guess goes far. A few collinear magnetic orders are tried wherever a moment survives, and the relaxation keeps the starting symmetry unless such an order lowers it. All this is at 0 K, for perfectly ordered crystals, without zero-point energy, spin–orbit coupling, a Hubbard U or long-range dispersion forces."}, "structure": {"cell": {"a": 5.538, "b": 48.61, "c": 4.339}, "sites": [["Cu", "4c", 0, 0.03, 0.25], ["Cu", "4c", 0, 0.1292, 0.25], ["Cu", "4c", 0, 0.2295, 0.25], ["Cu", "4c", 0, 0.3297, 0.25], ["Cu", "4c", 0, 0.4305, 0.25], ["Cu", "8g", 0.2376, 0.9844, 0.25], ["Cu", "8g", 0.2441, 0.5843, 0.25], ["Cu", "8g", 0.2463, 0.6845, 0.25], ["Cu", "8g", 0.2468, 0.7846, 0.25], ["Cu", "8g", 0.2488, 0.8847, 0.25], ["Sn", "4c", 0, 0.5341, 0.25], ["Sn", "4c", 0, 0.6345, 0.25], ["Sn", "4c", 0, 0.7346, 0.25], ["Sn", "4c", 0, 0.8346, 0.25], ["Sn", "4c", 0, 0.9339, 0.25]], "relaxed_in": "PBE", "starting_structure": "a measured one from the Crystallography Open Database", "before_relaxation": {"space_group": "Cmcm", "cell": {"a": 5.52, "b": 47.79, "c": 4.333}, "sites": [["Cu", "4c", 0, 0.0309, 0.25], ["Cu", "4c", 0, 0.1304, 0.25], ["Cu", "4c", 0, 0.2308, 0.25], ["Cu", "4c", 0, 0.3308, 0.25], ["Cu", "4c", 0, 0.4314, 0.25], ["Cu", "8g", 0.2385, 0.984, 0.25], ["Cu", "8g", 0.2466, 0.5841, 0.25], ["Cu", "8g", 0.2474, 0.6843, 0.25], ["Cu", "8g", 0.248, 0.784, 0.25], ["Cu", "8g", 0.2489, 0.8838, 0.25], ["Sn", "4c", 0, 0.5338, 0.25], ["Sn", "4c", 0, 0.6338, 0.25], ["Sn", "4c", 0, 0.7339, 0.25], ["Sn", "4c", 0, 0.8337, 0.25], ["Sn", "4c", 0, 0.9332, 0.25]]}}, "values": {"volume_Å3_per_atom": 14.6, "density_g_per_cm3": 8.8, "formation_energy_eV_per_atom": 0.009, "band_gap_eV": 0.0, "magnetic_order": "none"}, "measured": ["Measured at 293 K: a = 5.520 Å, b = 47.790 Å and c = 4.333 Å (Müller and Lidin, Acta Crystallographica B, 2014; COD 2310774). The relaxed volume is 2.2% larger. In the measured cell, the relaxed fractional coordinates put every atom within 0.07 Å of its measured place."], "notes_on_the_results": {"notes": ["Relaxed Cu₃Sn: space group Cmcm, 40 atoms in the primitive cell, 14.60 Å³ per atom, 8.80 g/cm³", "Neighbours: Cu1, Cu3, Cu4 and Cu5 have 8 Cu (6 at 2.58 to 2.66 and 2 at 3.00 to 3.03 Å) and 4 Sn at 2.77 to 2.79 Å [anticuboctahedron]. Cu2 has 8 Cu (2 at 2.60, 4 at 2.66 and 2 at 3.04 Å) and 4 Sn (2 at 2.78 and 2 at 2.79 Å) [anticuboctahedron]. Cu6, Cu7, Cu8, Cu9 and Cu10 have 8 Cu at 2.58 to 3.04 Å and 4 Sn at 2.74 to 2.82 Å [anticuboctahedron]. Sn1, Sn2, Sn3, Sn4 and Sn5 have 12 Cu at 2.74 to 2.82 Å [anticuboctahedron]. The shortest Sn–Sn distance is 3.82 Å.", "Formation energy: 0.009 eV per atom, from fcc Cu (space group Fm-3m) and grey Sn (space group Fd-3m).", "Magnetism: no moments. No lower state came from starting with parallel spins.", "Band gap (PBE): none, so it is a metal. The density of states at the Fermi level, averaged over about 0.1 eV, is 0.28 per eV per atom."]}, "run_times": {"this_calculation": ["The learned potential PET-MAD, first guess at the structure, which DFT may not use (40 atoms): 15 s on 4 vCPUs (Intel Xeon).", "PBE single point, 2 runs (40 atoms): 45 s (56 k-points, light settings) and 86 s (30 k-points, spin-polarised) on 4 vCPUs (AMD EPYC).", "PBE single point, 3 runs (40 atoms): from 41 s (56 k-points, spin-polarised, light settings) to 51 s (144 k-points) on 16 vCPUs, summing to 2.3 min.", "PBE relaxation, 2 runs (40 atoms, 5 steps): 61 s (70 k-points) and 1.7 min (144 k-points) on 16 vCPUs (AMD EPYC).", "PBE single point with band energies (40 atoms, 84 k-points, bands at 95 k-points): 64 s on 16 vCPUs (AMD EPYC).", "Together these used 1.8 vCPU-hours."]}}